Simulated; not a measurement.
{"formula": "Ca3Rh4Al12", "space_group": "P6_3/mmc", "property": "relaxed structure and formation energy", "method": {"name": "r²SCAN", "program": "dft", "known_error": "On alloys and other crystals with few anions or none in our tests, it missed measured formation enthalpies by 0.05 eV per atom and volumes by 1.5% on average. Its competing phases and elements may have used one too. Put on one zero, their energies agreed within 0.13 meV per atom in nine of ten, but about one magnetic run in fifty ended in another state."}, "notes": ["A learned potential took the relaxation's first steps, and DFT finished it. No distortion of lower symmetry was looked for, except any that an order of spins or orbitals brings, so the crystal may be unstable against one.", "The hull is built from a list of measured and predicted phases of these elements, in the same method. Most of those were relaxed by a learned potential and then loosely by DFT, which in a few left the potential's cell as it was.", "In our tests the cohesive energies of 22 transition metals missed by 0.4 eV per atom on average, and a compound carries its elements' errors in proportion.", "The states at the Fermi level are averaged over about 0.1 eV.", "A label such as Rh1 counts that element's sites, in the structure's order.", "The formation energy is relative to fcc Ca, fcc Rh and fcc Al.", "Our list of phases has no other structure of this formula, so none was compared."], "structure": {"cell": {"a": 8.819, "c": 9.505}, "sites": [["Ca", "6h", 0.1938, 0.3876, 0.25], ["Rh", "2a", 0, 0, 0], ["Rh", "6g", 0.5, 0, 0], ["Al", "2b", 0, 0, 0.25], ["Al", "4f", "1/3", "2/3", -0.0023], ["Al", "6h", 0.5612, 0.1224, 0.25], ["Al", "12k", 0.1619, 0.3238, 0.5793]], "relaxed_in": "r²SCAN", "before_relaxation": {"source": "a measured one from the Crystallography Open Database", "space_group": "P6_3/mmc", "cell": {"a": 8.832, "c": 9.532}, "sites": [["Ca", "6h", 0.1943, 0.3886, 0.25], ["Rh", "2a", 0, 0, 0], ["Rh", "6g", 0.5, 0, 0], ["Al", "2b", 0, 0, 0.25], ["Al", "4f", "1/3", "2/3", 0.0022], ["Al", "6h", 0.561, 0.122, 0.25], ["Al", "12k", 0.1617, 0.3234, 0.5791]]}}, "values": {"formation_energy_eV_per_atom": -0.768, "energy_above_hull_meV_per_atom": 0, "cohesive_energy_eV_per_atom": 4.51, "band_gap_eV": 0.0, "states_at_fermi_level_per_eV_per_atom": 0.27, "unenhanced_sommerfeld_coefficient_mJ_per_K2_per_mol_of_atoms": 0.63, "density_g_per_cm3": 4.44, "volume_Å3_per_atom": 16.85, "magnetic_order": "none", "dimensions_of_bonding": 3, "is_polar": false, "nearest_neighbours_Å": {"Rh–Al": 2.38, "Ca–Al": 2.96}, "neighbours": {"Ca": "11 Al at 2.96 to 3.21 Å, 4 Rh at 3.35 Å and 2 Ca at 3.69 Å", "Rh1": "8 Al (2 at 2.38 and 6 at 2.59 Å) [cube]", "Rh2": "8 Al (4 at 2.55 and 4 at 2.69 Å) and 4 Ca at 3.35 Å [icosahedron]", "Al1": "2 Rh at 2.38 Å (180° apart), 6 Al at 2.96 Å and 3 Ca at 2.96 Å", "Al2": "3 Rh at 2.55 Å, 6 Al (3 at 2.72 and 3 at 2.85 Å) and 3 Ca at 3.21 Å [icosahedron]", "Al3": "2 Rh at 2.55 Å, 8 Al (2 at 2.79, 4 at 2.80 and 2 at 2.85 Å) and 2 Ca at 3.04 Å [icosahedron]", "Al4": "3 Rh (1 at 2.59 and 2 at 2.69 Å), 7 Al at 2.72 to 3.24 Å and 3 Ca (1 at 3.17 and 2 at 3.19 Å)"}, "lowest_mixture_of_other_formulas": [{"formula": "Ca2Rh3Al9", "space_group": "Cmcm", "share_of_atoms": 0.921, "formation_energy_eV_per_atom": -0.753, "structure_is_by_analogy": true}, {"formula": "Ca2RhAl3", "space_group": "P6_3/mmc", "share_of_atoms": 0.079, "formation_energy_eV_per_atom": -0.609, "structure_is_from": "OQMD"}], "energy_above_that_mixture_meV_per_atom": -26}, "measured": ["Measured at 293 K: a = 8.832 Å and c = 9.532 Å (Stegemann et al., Dalton Transactions, 2020; COD 7704164). The relaxed volume is 0.6% smaller. In the measured cell, the relaxed fractional coordinates put every atom within 0.05 Å of its measured place.", "Measured: volume 16.95 Å³/atom (293 K, diffraction)."], "notes_on_the_results": {"notes": ["The relaxed crystal is itself among the listed phases, and the Materials Project or the COD lists a sample in its space group.", "No moments survive from a start with parallel spins."]}, "run_times": {"relaxation_and_ground_state": ["The learned potential PET-MAD, first guess at the structure, which DFT may not use (38 atoms): 13 s on 4 vCPUs (Intel Xeon).", "r²SCAN single point, 4 runs (38 atoms): from 11 s (4×4×4 k-mesh, light settings) to 19 s (6×6×6 k-mesh) on 16 vCPUs (AMD EPYC), summing to 60 s.", "r²SCAN relaxation (38 atoms, 100 k-points, 5 steps): 19 s on 16 vCPUs (AMD EPYC).", "r²SCAN single point with band energies (38 atoms, 100 k-points, bands at 58 k-points): 29 s on 16 vCPUs (AMD EPYC).", "Together these used 30 vCPU-minutes."]}}